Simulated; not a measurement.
{"formula": "CH6N2OS", "space_group": "P2_1/c", "property": "band gap", "method": {"name": "HSE06, without phonons or spin–orbit coupling, but for the values that name the coupling", "program": "dft", "known_error": "In our tests on crystals of molecules or rare-gas atoms, HSE06's gap was 2 to 4.6 eV narrower than our G₀W₀'s and 3.8 narrower than one measured band gap, though 0.3 above one edge of absorption."}, "notes": ["HSE06's band edges were sought on its k-mesh, at points where the ground state's bands lie at or near their edges, and where its own levels pointed to a narrower gap. So a place that symmetry doesn't fix is usually taken from those bands, and is only rough.", "Coordinates of k are in the reciprocal axes of the conventional cell."], "values": {"band_gap_eV": 4.92, "gap_type": "indirect", "valence_top_at": "zone-boundary point k = (0.5, 0, 0)", "conduction_bottom_at": "Γ", "least_direct_gap_eV": 4.99, "least_direct_gap_at": "near k = (0.07, 0.11, 0.03)", "band_gap_with_spin_orbit_eV": 4.91}, "structure": {"cell": {"a": 5.945, "b": 8.855, "c": 7.856, "beta": 99.08}, "sites": [["C", "4e", 0.0514, 0.0952, 0.2146], ["H", "4e", 0.0552, 0.7177, 0.5024], ["H", "4e", 0.181, 0.5356, 0.1333], ["H", "4e", 0.233, 0.1645, 0.0298], ["H", "4e", 0.2912, 0.6305, 0.3256], ["H", "4e", 0.4382, 0.6141, 0.6369], ["H", "4e", 0.478, 0.2251, 0.4084], ["O", "4e", 0.4792, 0.6753, 0.5424], ["N", "4e", 0.0795, 0.1682, 0.0717], ["N", "4e", 0.1554, 0.5923, 0.2409], ["S", "4e", 0.2779, 0.0093, 0.3409]], "relaxed_in": "r²SCAN+rVV10", "starting_structure": "a calculated one from the Materials Project"}, "ground_state": {"method": "r²SCAN+rVV10", "program": "dft", "energy_above_hull_meV_per_atom": 33, "band_gap_eV": 4.05, "magnetic_order": "none"}, "notes_on_the_results": {"notes": ["The gap with spin–orbit coupling is HSE06's, less the 0.01 eV that the coupling takes from the gap in r²SCAN on this structure."]}, "run_times": {"this_property": ["HSE06 single point with band energies (44 atoms, 16 k-points, bands at 6 k-points): 22 s on 16 vCPUs (AMD EPYC).", "r²SCAN single point (44 atoms, 24 k-points): 12 s on 4 vCPUs (AMD EPYC).", "r²SCAN single point (44 atoms, 112 k-points): 9 s on 16 vCPUs (AMD EPYC).", "r²SCAN single point with band energies, 3 runs (44 atoms, 24 k-points): from 7 s (bands at 26 k-points) to 12 s (bands at 81 k-points) on 16 vCPUs (AMD EPYC), summing to 26 s.", "r²SCAN+SOC single point with band energies (44 atoms, 24 k-points, with a search for the band edges over many further k-points): 15 s on 16 vCPUs (AMD EPYC).", "Together these used 20 vCPU-minutes.", "Of these, the runs added for a study of the band edges with spin–orbit coupling (methods run: r²SCAN, r²SCAN+SOC) used 14 vCPU-minutes.", "A calculation may also rest on runs that weren't added for it."]}}